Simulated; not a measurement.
{"formula": "Tl6SI4", "space_group": "P4/mnc", "property": "the gap and the moments in a hybrid functional", "method": {"name": "a hybrid functional, starting from the crystal as relaxed in r²SCAN+rVV10", "program": "dft", "settings": {"hybrid": "r2SCANh"}, "run_in": "r²SCANh", "as_run": ["The DFT code calculated the crystal as relaxed in r²SCAN+rVV10, with no atom moved, in r²SCANh, which has 10% exact exchange at every range, with the rest of exchange and correlation from r²SCAN."], "in_general": "Bands and any moments are made self-consistent in the hybrid from the ground state's magnetic order, with atoms held and without spin–orbit coupling. The less a crystal screens, the more exact exchange it needs. In our tests against 125 nonmagnetic solids' measured gaps, HSE06 was mostly nearer where PBE0 gave under 5 eV, which averaged 0.5 too wide. PBE0 was nearer above. Beyond 6.5 eV both fell short. The DFT code gives the levels and the moments, and our own scripts find the band edges among them.", "caveats": ["Spin–orbit coupling, which is left out, may narrow this gap. In our tests on 202 insulators with thallium, pooled over methods from PBE and r²SCAN to hybrids and G₀W₀, it took 0.15 eV off the gap in the median, and up to 1.0."]}, "notes": ["The DFT code calculated the crystal as relaxed in r²SCAN+rVV10, with no atom moved, in r²SCANh, which has 10% exact exchange at every range, with the rest of exchange and correlation from r²SCAN."], "structure": {"cell": {"a": 9.123, "c": 9.635}, "sites": [["Tl", "4e", 0, 0, 0.2999], ["Tl", "8h", 0.1086, 0.3106, 0], ["S", "2a", 0, 0, 0], ["I", "8g", 0.1623, 0.6623, 0.25]], "relaxed_in": "r²SCAN+rVV10", "starting_structure": "a measured one from the Crystallography Open Database"}, "values": {"band_gap_by_r²SCANh_in_eV": 2.22}, "notes_on_the_results": {"notes": ["Band gap (r²SCANh): 2.22 eV, direct, at Γ. Spin–orbit coupling, which is left out, may narrow this gap. In our tests on 202 insulators with thallium, pooled over methods from PBE and r²SCAN to hybrids and G₀W₀, it took 0.15 eV off the gap in the median, and up to 1.0. r²SCAN+rVV10's own gap is 1.75 eV, and direct."]}, "run_times": {"this_calculation": ["r²SCANh single point with band energies (22 atoms, 3×3×3 k-mesh, bands at 2 k-points): 50 s on 32 vCPUs (AMD EPYC)."]}}